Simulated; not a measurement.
{"material": "amorphous Zr₀.₉Hf₀.₁O₂ on 4H-SiC", "family": "amorphous insulators on GaN and silicon carbide", "design": {"channel": "4H-SiC", "host": "Zr", "guest": "Hf", "share": 0.1, "nitrogen": 0}, "what": "one periodic stack of amorphous Zr₀.₉Hf₀.₁O₂ and 4H-SiC(0001), with two interfaces", "formula": "Hf3Zr28C120H24O74Si120", "method": "Quenched from the melt with the learned potential PET-MAD, and partly relaxed in r²SCAN with the channel's inner planes held. The barriers use this stack's line-up, HSE06 edges for the channel, and dielectric-dependent PBE0 edges for the vibrating glass. The channel is two mirrored halves, whose backs are capped with hydrogen and face each other across a gap.", "check_against_measurements": {"summary": "Barriers for holes were compared with 18 photoemission values from three groups, mostly of simple oxides on GaN. A change of insulator within one group's values was 0.63 eV off, against 1.03 eV for predicting no change, but among the metal oxides alone it was hardly better than predicting no change. Barriers for electrons failed the same check (1.6 eV off, no better than no change), and oxynitrides, the interface's own dipole and the other properties are unchecked.", "properties": {"barrier for holes": {"bar": "missed, with an error in a change of 0.63 eV, where 0.5 was allowed and predicting no change gives 1.03", "least_change_taken_as_resolved": "0.65 eV"}}, "failed": {"barrier for electrons": "an error in a change of 1.63 eV, against a bar of 0.50 and 1.60 for predicting no change"}}, "known_limit": "Against 12 measured cases on GaN and SiC, ten of this method's conduction edges were within about 0.8 eV, as often high as low. MgO's was about 3 eV too low, and that of an oxide of Al and Ti 1.5 eV too high. So a change in the barrier for electrons between insulators was no better than predicting none.", "caveats": ["By our own rule, a cell is partly crystallised if its cations' strongest Bragg peak is over half a perfect crystal's. Glassy ones have 0.15 to 0.4 of it, and some lie between.", "The hybrid's gaps of these glasses can miss those of real films by about 2 eV either way. Silica's is 9.9 eV against a measured 8.9 (Afanas'ev and Stesmans, 2000), and MgO's barriers on GaN are 2.3 eV for holes and 0.1 for electrons, against a measured 1.2 and 2.8 (Supardan and colleagues, 2019)."], "quench_ps": 13.8, "partly_crystallised": false, "strongest_bragg_peak_of_the_cations": 0.38, "barriers_ev": {"electrons": 0.513, "holes": 1.927}, "r2scan_gap_at_one_k_point_ev": 1.279, "largest_force_left_ev_angstrom": 0.132, "structure_from_learned_potential": {"lattice_angstrom": [[9.228, 5.328, 0.0], [-9.228, 5.328, 0.0], [0.0, 0.0, 44.092]], "sites_fractional": [["Si", 0.9986, 0.5029, 0.6219], ["Si", 0.1641, 0.8326, 0.6233], ["Si", 0.0047, 0.0029, 0.6215], ["Si", 0.1687, 0.3325, 0.6213], ["Si", 0.3299, 0.6629, 0.6233], ["Si", 0.3344, 0.1674, 0.6216], ["Si", 0.4999, 0.5005, 0.6213], ["Si", 0.6696, 0.8327, 0.6222], ["Si", 0.5078, 0.0056, 0.6249], ["Si", 0.6682, 0.3345, 0.6221], ["Si", 0.8312, 0.6658, 0.6227], ["Si", 0.8377, 0.1637, 0.621], ["C", 0.1664, 0.6678, 0.6078], ["C", 0.3358, 0.9993, 0.6095], ["C", 0.1686, 0.1675, 0.6067], ["C", 0.3336, 0.4995, 0.6073], ["C", 0.5004, 0.8336, 0.6099], ["C", 0.5019, 0.3336, 0.6076], ["C", 0.6669, 0.6662, 0.6074], ["C", 0.8358, 0.9986, 0.6068], ["C", 0.6713, 0.1693, 0.6079], ["C", 0.8323, 0.5008, 0.6076], ["C", 0.9987, 0.8329, 0.6081], ["C", 0.002, 0.3352, 0.6081], ["Si", 0.1667, 0.6672, 0.565], ["Si", 0.3339, 0.9994, 0.5656], ["Si", 0.1669, 0.1668, 0.5642], ["Si", 0.3333, 0.5, 0.5646], ["Si", 0.4997, 0.8335, 0.5657], ["Si", 0.5004, 0.3333, 0.5646], ["Si", 0.6669, 0.6668, 0.5646], ["Si", 0.8337, 0.9995, 0.5643], ["Si", 0.6672, 0.1671, 0.5649], ["Si", 0.833, 0.5002, 0.5646], ["Si", 0.9994, 0.833, 0.5649], ["Si", 0.0004, 0.3339, 0.5647], ["C", 0.1667, 0.5, 0.5503], ["C", 0.3333, 0.8333, 0.5503], ["C", 0.1667, 1.0, 0.5503], ["C", 0.3333, 0.3333, 0.5503], ["C", 0.5, 0.6667, 0.5503], ["C", 0.5, 0.1667, 0.5503], ["C", 0.6667, 0.5, 0.5503], ["C", 0.8333, 0.8333, 0.5503], ["C", 0.6667, 1.0, 0.5503], ["C", 0.8333, 0.3333, 0.5503], ["C", 0.0, 0.6667, 0.5503], ["C", 0.0, 0.1667, 0.5503], ["Si", 0.1667, 0.5, 0.5073], ["Si", 0.3333, 0.8333, 0.5073], ["Si", 0.1667, 1.0, 0.5073], ["Si", 0.3333, 0.3333, 0.5073], ["Si", 0.5, 0.6667, 0.5073], ["Si", 0.5, 0.1667, 0.5073], ["Si", 0.6667, 0.5, 0.5073], ["Si", 0.8333, 0.8333, 0.5073], ["Si", 0.6667, 1.0, 0.5073], ["Si", 0.8333, 0.3333, 0.5073], ["Si", 0.0, 0.6667, 0.5073], ["Si", 0.0, 0.1667, 0.5073], ["C", 0.1667, 0.6667, 0.493], ["C", 0.3333, 0.0, 0.493], ["C", 0.1667, 0.1667, 0.493], ["C", 0.3333, 0.5, 0.493], ["C", 0.5, 0.8333, 0.493], ["C", 0.5, 0.3333, 0.493], ["C", 0.6667, 0.6667, 0.493], ["C", 0.8333, 0.0, 0.493], ["C", 0.6667, 0.1667, 0.493], ["C", 0.8333, 0.5, 0.493], ["C", 0.0, 0.8333, 0.493], ["C", 0.0, 0.3333, 0.493], ["Si", 0.1667, 0.6667, 0.4502], ["Si", 0.3333, 0.0, 0.4502], ["Si", 0.1667, 0.1667, 0.4502], ["Si", 0.3333, 0.5, 0.4502], ["Si", 0.5, 0.8333, 0.4502], ["Si", 0.5, 0.3333, 0.4502], ["Si", 0.6667, 0.6667, 0.4502], ["Si", 0.8333, 0.0, 0.4502], ["Si", 0.6667, 0.1667, 0.4502], ["Si", 0.8333, 0.5, 0.4502], ["Si", 0.0, 0.8333, 0.4502], ["Si", 0.0, 0.3333, 0.4502], ["C", 1.0, 0.5, 0.4361], ["C", 0.1667, 0.8333, 0.4361], ["C", 0.0, 0.0, 0.4361], ["C", 0.1667, 0.3333, 0.4361], ["C", 0.3333, 0.6667, 0.4361], ["C", 0.3333, 0.1667, 0.4361], ["C", 0.5, 0.5, 0.4361], ["C", 0.6667, 0.8333, 0.4361], ["C", 0.5, 1.0, 0.4361], ["C", 0.6667, 0.3333, 0.4361], ["C", 0.8333, 0.6667, 0.4361], ["C", 0.8333, 0.1667, 0.4361], ["Si", 1.0, 0.5, 0.3931], ["Si", 0.1667, 0.8333, 0.3931], ["Si", 0.0, 0.0, 0.3931], ["Si", 0.1667, 0.3333, 0.3931], ["Si", 0.3333, 0.6667, 0.3931], ["Si", 0.3333, 0.1667, 0.3931], ["Si", 0.5, 0.5, 0.3931], ["Si", 0.6667, 0.8333, 0.3931], ["Si", 0.5, 1.0, 0.3931], ["Si", 0.6667, 0.3333, 0.3931], ["Si", 0.8333, 0.6667, 0.3931], ["Si", 0.8333, 0.1667, 0.3931], ["C", 0.1667, 0.6667, 0.3788], ["C", 0.3333, 0.0, 0.3788], ["C", 0.1667, 0.1667, 0.3788], ["C", 0.3333, 0.5, 0.3788], ["C", 0.5, 0.8333, 0.3788], ["C", 0.5, 0.3333, 0.3788], ["C", 0.6667, 0.6667, 0.3788], ["C", 0.8333, 0.0, 0.3788], ["C", 0.6667, 0.1667, 0.3788], ["C", 0.8333, 0.5, 0.3788], ["C", 0.0, 0.8333, 0.3788], ["C", 0.0, 0.3333, 0.3788], ["H", 0.1667, 0.6667, 0.3545], ["H", 0.3333, 0.0, 0.3545], ["H", 0.1667, 0.1667, 0.3545], ["H", 0.3333, 0.5, 0.3545], ["H", 0.5, 0.8333, 0.3545], ["H", 0.5, 0.3333, 0.3545], ["H", 0.6667, 0.6667, 0.3545], ["H", 0.8333, 0.0, 0.3545], ["H", 0.6667, 0.1667, 0.3545], ["H", 0.8333, 0.5, 0.3545], ["H", 0.0, 0.8333, 0.3545], ["H", 0.0, 0.3333, 0.3545], ["Si", 0.9999, 0.5037, 0.0078], ["Si", 0.1668, 0.843, 0.9977], ["Si", 0.999, 0.0027, 0.0], ["Si", 0.1648, 0.3318, 0.0004], ["Si", 0.3344, 0.6686, 0.0001], ["Si", 0.3321, 0.1695, 0.9995], ["Si", 0.4974, 0.503, 0.9989], ["Si", 0.6648, 0.8384, 0.0004], ["Si", 0.5, 0.0034, 0.9994], ["Si", 0.6639, 0.3336, 1.0], ["Si", 0.8313, 0.6731, 0.9996], ["Si", 0.8314, 0.1694, 0.9975], ["C", 0.1668, 0.6726, 0.0129], ["C", 0.3334, 0.003, 0.0138], ["C", 0.1653, 0.1668, 0.0148], ["C", 0.3313, 0.5001, 0.0141], ["C", 0.4985, 0.836, 0.0146], ["C", 0.4992, 0.3369, 0.0137], ["C", 0.6642, 0.6694, 0.014], ["C", 0.8333, 0.0053, 0.0137], ["C", 0.668, 0.1699, 0.0138], ["C", 0.8321, 0.5041, 0.0136], ["C", 0.9988, 0.8355, 0.0139], ["C", 0.9975, 0.3347, 0.014], ["Si", 0.1675, 0.6689, 0.0574], ["Si", 0.3333, 0.0007, 0.0566], ["Si", 0.1667, 0.1664, 0.0572], ["Si", 0.3338, 0.4998, 0.0569], ["Si", 0.5001, 0.8339, 0.0571], ["Si", 0.4993, 0.3336, 0.0567], ["Si", 0.6661, 0.6673, 0.0569], ["Si", 0.8332, 0.0011, 0.0567], ["Si", 0.6667, 0.1666, 0.0567], ["Si", 0.8325, 0.5008, 0.0577], ["Si", 1.0, 0.8343, 0.0568], ["Si", 0.9991, 0.3324, 0.0577], ["C", 0.1667, 0.5, 0.0713], ["C", 0.3333, 0.8333, 0.0713], ["C", 0.1667, 1.0, 0.0713], ["C", 0.3333, 0.3333, 0.0713], ["C", 0.5, 0.6667, 0.0713], ["C", 0.5, 0.1667, 0.0713], ["C", 0.6667, 0.5, 0.0713], ["C", 0.8333, 0.8333, 0.0713], ["C", 0.6667, 1.0, 0.0713], ["C", 0.8333, 0.3333, 0.0713], ["C", 0.0, 0.6667, 0.0713], ["C", 0.0, 0.1667, 0.0713], ["Si", 0.1667, 0.5, 0.1142], ["Si", 0.3333, 0.8333, 0.1142], ["Si", 0.1667, 1.0, 0.1142], ["Si", 0.3333, 0.3333, 0.1142], ["Si", 0.5, 0.6667, 0.1142], ["Si", 0.5, 0.1667, 0.1142], ["Si", 0.6667, 0.5, 0.1142], ["Si", 0.8333, 0.8333, 0.1142], ["Si", 0.6667, 1.0, 0.1142], ["Si", 0.8333, 0.3333, 0.1142], ["Si", 0.0, 0.6667, 0.1142], ["Si", 0.0, 0.1667, 0.1142], ["C", 0.1667, 0.6667, 0.1285], ["C", 0.3333, 0.0, 0.1285], ["C", 0.1667, 0.1667, 0.1285], ["C", 0.3333, 0.5, 0.1285], ["C", 0.5, 0.8333, 0.1285], ["C", 0.5, 0.3333, 0.1285], ["C", 0.6667, 0.6667, 0.1285], ["C", 0.8333, 0.0, 0.1285], ["C", 0.6667, 0.1667, 0.1285], ["C", 0.8333, 0.5, 0.1285], ["C", 0.0, 0.8333, 0.1285], ["C", 0.0, 0.3333, 0.1285], ["Si", 0.1667, 0.6667, 0.1713], ["Si", 0.3333, 0.0, 0.1713], ["Si", 0.1667, 0.1667, 0.1713], ["Si", 0.3333, 0.5, 0.1713], ["Si", 0.5, 0.8333, 0.1713], ["Si", 0.5, 0.3333, 0.1713], ["Si", 0.6667, 0.6667, 0.1713], ["Si", 0.8333, 0.0, 0.1713], ["Si", 0.6667, 0.1667, 0.1713], ["Si", 0.8333, 0.5, 0.1713], ["Si", 0.0, 0.8333, 0.1713], ["Si", 0.0, 0.3333, 0.1713], ["C", 1.0, 0.5, 0.1855], ["C", 0.1667, 0.8333, 0.1855], ["C", 0.0, 0.0, 0.1855], ["C", 0.1667, 0.3333, 0.1855], ["C", 0.3333, 0.6667, 0.1855], ["C", 0.3333, 0.1667, 0.1855], ["C", 0.5, 0.5, 0.1855], ["C", 0.6667, 0.8333, 0.1855], ["C", 0.5, 1.0, 0.1855], ["C", 0.6667, 0.3333, 0.1855], ["C", 0.8333, 0.6667, 0.1855], ["C", 0.8333, 0.1667, 0.1855], ["Si", 1.0, 0.5, 0.2284], ["Si", 0.1667, 0.8333, 0.2284], ["Si", 0.0, 0.0, 0.2284], ["Si", 0.1667, 0.3333, 0.2284], ["Si", 0.3333, 0.6667, 0.2284], ["Si", 0.3333, 0.1667, 0.2284], ["Si", 0.5, 0.5, 0.2284], ["Si", 0.6667, 0.8333, 0.2284], ["Si", 0.5, 1.0, 0.2284], ["Si", 0.6667, 0.3333, 0.2284], ["Si", 0.8333, 0.6667, 0.2284], ["Si", 0.8333, 0.1667, 0.2284], ["C", 0.1667, 0.6667, 0.2427], ["C", 0.3333, 0.0, 0.2427], ["C", 0.1667, 0.1667, 0.2427], ["C", 0.3333, 0.5, 0.2427], ["C", 0.5, 0.8333, 0.2427], ["C", 0.5, 0.3333, 0.2427], ["C", 0.6667, 0.6667, 0.2427], ["C", 0.8333, 0.0, 0.2427], ["C", 0.6667, 0.1667, 0.2427], ["C", 0.8333, 0.5, 0.2427], ["C", 0.0, 0.8333, 0.2427], ["C", 0.0, 0.3333, 0.2427], ["H", 0.1667, 0.6667, 0.267], ["H", 0.3333, 0.0, 0.267], ["H", 0.1667, 0.1667, 0.267], ["H", 0.3333, 0.5, 0.267], ["H", 0.5, 0.8333, 0.267], ["H", 0.5, 0.3333, 0.267], ["H", 0.6667, 0.6667, 0.267], ["H", 0.8333, 0.0, 0.267], ["H", 0.6667, 0.1667, 0.267], ["H", 0.8333, 0.5, 0.267], ["H", 0.0, 0.8333, 0.267], ["H", 0.0, 0.3333, 0.267], ["O", 0.1514, 0.6562, 0.7081], ["Zr", 0.3203, 0.0214, 0.8529], ["Zr", 0.9893, 0.7089, 0.8765], ["O", 0.6703, 0.3498, 0.9635], ["Zr", 0.7415, 0.3612, 0.8759], ["O", 0.6925, 0.837, 0.6589], ["O", 0.8114, 0.537, 0.7147], ["O", 0.4099, 0.9102, 0.8387], ["O", 0.2414, 0.4147, 0.72], ["Zr", 0.6356, 0.0226, 0.9273], ["O", 0.2185, 0.5693, 0.8327], ["O", 0.0377, 0.1288, 0.7763], ["O", 0.5056, 0.501, 0.6584], ["O", 0.3871, 0.6837, 0.7667], ["O", 0.3886, 0.5459, 0.8821], ["Zr", 0.1947, 0.0251, 0.9315], ["O", 0.1583, 0.6966, 0.8886], ["Zr", 0.0315, 0.298, 0.7494], ["O", 0.9569, 0.3374, 0.8893], ["O", 0.0284, 0.1245, 0.7176], ["O", 0.9409, 0.5338, 0.8495], ["Zr", 0.981, 0.0141, 0.8674], ["O", 0.3201, 0.0394, 0.8973], ["Zr", 0.7295, 0.8109, 0.8117], ["O", 0.9458, 0.3262, 0.7093], ["O", 0.9924, 0.5066, 0.6593], ["O", 0.671, 0.8488, 0.9632], ["O", 0.2266, 0.0545, 0.7185], ["O", 0.3888, 0.9352, 0.7464], ["Zr", 0.0488, 0.9784, 0.7483], ["O", 0.8272, 0.0138, 0.9094], ["Zr", 0.6018, 0.3432, 0.8052], ["O", 0.0162, 0.0183, 0.659], ["O", 0.0415, 0.765, 0.7442], ["O", 0.6183, 0.6152, 0.7836], ["O", 0.1947, 0.4701, 0.9191], ["Hf", 0.3828, 0.7449, 0.8136], ["O", 0.3043, 0.6329, 0.6595], ["O", 0.7091, 0.0132, 0.7124], ["O", 0.893, 0.8327, 0.7136], ["O", 0.5155, 0.014, 0.9631], ["Zr", 0.4201, 0.6258, 0.9272], ["Zr", 0.8459, 0.9654, 0.6874], ["O", 0.5671, 0.3896, 0.8961], ["Zr", 0.0239, 0.2574, 0.9262], ["O", 0.9934, 0.9928, 0.9626], ["Zr", 0.584, 0.5862, 0.8677], ["Zr", 0.1507, 0.5134, 0.8766], ["O", 0.1252, 0.17, 0.8425], ["O", 0.3284, 0.1769, 0.6582], ["O", 0.5004, 0.8259, 0.9126], ["O", 0.5005, 0.511, 0.9611], ["Zr", 0.9948, 0.7066, 0.6926], ["O", 0.3965, 0.2071, 0.8291], ["Zr", 0.2261, 0.2155, 0.8019], ["Hf", 0.2145, 0.7294, 0.7505], ["O", 0.1401, 0.3101, 0.9647], ["Zr", 0.4253, 0.5167, 0.7553], ["O", 0.6496, 0.4683, 0.8432], ["Zr", 0.7803, 0.1485, 0.8113], ["Zr", 0.6113, 0.0237, 0.7509], ["O", 0.5987, 0.1836, 0.7232], ["Zr", 0.1403, 0.4828, 0.686], ["O", 0.8433, 0.1486, 0.6584], ["O", 0.8295, 0.0155, 0.836], ["O", 0.6717, 0.3384, 0.6607], ["O", 0.8224, 0.6513, 0.6605], ["O", 0.6288, 0.9228, 0.7924], ["O", 0.2343, 0.0567, 0.7767], ["O", 0.9694, 0.3264, 0.8124], ["O", 0.8177, 0.6742, 0.9623], ["O", 0.137, 0.8216, 0.66], ["Zr", 0.6218, 0.4774, 0.6901], ["O", 0.8174, 0.1759, 0.7651], ["O", 0.6463, 0.6658, 0.9127], ["O", 0.5709, 0.1602, 0.7817], ["O", 0.8401, 0.5471, 0.9049], ["O", 0.8102, 0.5035, 0.7862], ["O", 0.6069, 0.5956, 0.7259], ["O", 0.8023, 0.7693, 0.8546], ["O", 0.6933, 0.2483, 0.8354], ["Zr", 0.7908, 0.6419, 0.7537], ["O", 0.5326, 0.6948, 0.8332], ["O", 0.1679, 0.8629, 0.9613], ["O", 0.0745, 0.5048, 0.7618], ["O", 0.1896, 0.7371, 0.7964], ["O", 0.8375, 0.1742, 0.9598], ["O", 0.337, 0.6672, 0.9641], ["O", 0.8773, 0.8336, 0.7786], ["O", 0.1671, 0.3285, 0.6592], ["O", 0.437, 0.3159, 0.713], ["O", 0.9882, 0.8651, 0.9069], ["Hf", 0.4103, 0.1505, 0.7449], ["O", 0.4514, 0.331, 0.7731], ["Zr", 0.8231, 0.849, 0.9338], ["Zr", 0.0147, 0.5281, 0.8048], ["Zr", 0.2323, 0.2187, 0.6915], ["O", 0.2469, 0.3918, 0.781], ["O", 0.1105, 0.1475, 0.9064], ["O", 0.0994, 0.9071, 0.852], ["Zr", 0.7144, 0.1927, 0.6863], ["Zr", 0.6598, 0.4857, 0.9341], ["O", 0.3221, 0.1677, 0.9628], ["O", 0.6591, 0.1808, 0.9005], ["O", 0.543, 0.0388, 0.6612]]}, "structure_after_r2scan": {"lattice_angstrom": [[9.228, 5.328, 0.0], [-9.228, 5.328, 0.0], [0.0, 0.0, 44.092]], "sites_fractional": [["Si", 0.9987, 0.4993, 0.6219], ["Si", 0.1627, 0.8287, 0.6229], ["Si", 0.0041, 0.0003, 0.6209], ["Si", 0.1683, 0.329, 0.6208], ["Si", 0.3285, 0.6581, 0.6232], ["Si", 0.3338, 0.1648, 0.6212], ["Si", 0.4996, 0.4974, 0.6207], ["Si", 0.6695, 0.8294, 0.6216], ["Si", 0.5052, 0.0008, 0.6241], ["Si", 0.6672, 0.3299, 0.6217], ["Si", 0.83, 0.6612, 0.6222], ["Si", 0.8366, 0.1607, 0.6207], ["C", 0.1659, 0.6649, 0.6077], ["C", 0.3343, 0.9963, 0.6093], ["C", 0.1683, 0.1647, 0.6063], ["C", 0.3334, 0.4963, 0.607], ["C", 0.4993, 0.8298, 0.6099], ["C", 0.5016, 0.3306, 0.6073], ["C", 0.6663, 0.6631, 0.607], ["C", 0.8353, 0.9964, 0.6065], ["C", 0.6697, 0.1652, 0.6077], ["C", 0.8322, 0.4969, 0.6075], ["C", 0.9976, 0.8299, 0.6079], ["C", 0.0014, 0.3322, 0.608], ["Si", 0.1666, 0.6665, 0.565], ["Si", 0.3335, 0.9988, 0.5654], ["Si", 0.1669, 0.1664, 0.5641], ["Si", 0.3333, 0.4994, 0.5645], ["Si", 0.4994, 0.8326, 0.5656], ["Si", 0.5005, 0.3329, 0.5645], ["Si", 0.6668, 0.6661, 0.5645], ["Si", 0.8337, 0.9992, 0.5642], ["Si", 0.667, 0.1665, 0.5647], ["Si", 0.833, 0.4995, 0.5646], ["Si", 0.9991, 0.8324, 0.5648], ["Si", 0.0003, 0.3335, 0.5647], ["C", 0.1667, 0.5, 0.5503], ["C", 0.3333, 0.8333, 0.5503], ["C", 0.1667, 1.0, 0.5503], ["C", 0.3333, 0.3333, 0.5503], ["C", 0.5, 0.6667, 0.5503], ["C", 0.5, 0.1667, 0.5503], ["C", 0.6667, 0.5, 0.5503], ["C", 0.8333, 0.8333, 0.5503], ["C", 0.6667, 1.0, 0.5503], ["C", 0.8333, 0.3333, 0.5503], ["C", 0.0, 0.6667, 0.5503], ["C", 0.0, 0.1667, 0.5503], ["Si", 0.1667, 0.5, 0.5073], ["Si", 0.3333, 0.8333, 0.5073], ["Si", 0.1667, 1.0, 0.5073], ["Si", 0.3333, 0.3333, 0.5073], ["Si", 0.5, 0.6667, 0.5073], ["Si", 0.5, 0.1667, 0.5073], ["Si", 0.6667, 0.5, 0.5073], ["Si", 0.8333, 0.8333, 0.5073], ["Si", 0.6667, 1.0, 0.5073], ["Si", 0.8333, 0.3333, 0.5073], ["Si", 0.0, 0.6667, 0.5073], ["Si", 0.0, 0.1667, 0.5073], ["C", 0.1667, 0.6667, 0.493], ["C", 0.3333, 0.0, 0.493], ["C", 0.1667, 0.1667, 0.493], ["C", 0.3333, 0.5, 0.493], ["C", 0.5, 0.8333, 0.493], ["C", 0.5, 0.3333, 0.493], ["C", 0.6667, 0.6667, 0.493], ["C", 0.8333, 0.0, 0.493], ["C", 0.6667, 0.1667, 0.493], ["C", 0.8333, 0.5, 0.493], ["C", 0.0, 0.8333, 0.493], ["C", 0.0, 0.3333, 0.493], ["Si", 0.1667, 0.6667, 0.4502], ["Si", 0.3333, 0.0, 0.4502], ["Si", 0.1667, 0.1667, 0.4502], ["Si", 0.3333, 0.5, 0.4502], ["Si", 0.5, 0.8333, 0.4502], ["Si", 0.5, 0.3333, 0.4502], ["Si", 0.6667, 0.6667, 0.4502], ["Si", 0.8333, 0.0, 0.4502], ["Si", 0.6667, 0.1667, 0.4502], ["Si", 0.8333, 0.5, 0.4502], ["Si", 0.0, 0.8333, 0.4502], ["Si", 0.0, 0.3333, 0.4502], ["C", 1.0, 0.5, 0.4361], ["C", 0.1667, 0.8333, 0.4361], ["C", 0.0, 0.0, 0.4361], ["C", 0.1667, 0.3333, 0.4361], ["C", 0.3333, 0.6667, 0.4361], ["C", 0.3333, 0.1667, 0.4361], ["C", 0.5, 0.5, 0.4361], ["C", 0.6667, 0.8333, 0.4361], ["C", 0.5, 1.0, 0.4361], ["C", 0.6667, 0.3333, 0.4361], ["C", 0.8333, 0.6667, 0.4361], ["C", 0.8333, 0.1667, 0.4361], ["Si", 1.0, 0.5, 0.3931], ["Si", 0.1667, 0.8333, 0.3931], ["Si", 0.0, 0.0, 0.3931], ["Si", 0.1667, 0.3333, 0.3931], ["Si", 0.3333, 0.6667, 0.3931], ["Si", 0.3333, 0.1667, 0.3931], ["Si", 0.5, 0.5, 0.3931], ["Si", 0.6667, 0.8333, 0.3931], ["Si", 0.5, 1.0, 0.3931], ["Si", 0.6667, 0.3333, 0.3931], ["Si", 0.8333, 0.6667, 0.3931], ["Si", 0.8333, 0.1667, 0.3931], ["C", 0.1667, 0.6667, 0.3788], ["C", 0.3333, 0.0, 0.3788], ["C", 0.1667, 0.1667, 0.3788], ["C", 0.3333, 0.5, 0.3788], ["C", 0.5, 0.8333, 0.3788], ["C", 0.5, 0.3333, 0.3788], ["C", 0.6667, 0.6667, 0.3788], ["C", 0.8333, 0.0, 0.3788], ["C", 0.6667, 0.1667, 0.3788], ["C", 0.8333, 0.5, 0.3788], ["C", 0.0, 0.8333, 0.3788], ["C", 0.0, 0.3333, 0.3788], ["H", 0.1667, 0.6667, 0.3545], ["H", 0.3333, 0.0, 0.3545], ["H", 0.1667, 0.1667, 0.3545], ["H", 0.3333, 0.5, 0.3545], ["H", 0.5, 0.8333, 0.3545], ["H", 0.5, 0.3333, 0.3545], ["H", 0.6667, 0.6667, 0.3545], ["H", 0.8333, 0.0, 0.3545], ["H", 0.6667, 0.1667, 0.3545], ["H", 0.8333, 0.5, 0.3545], ["H", 0.0, 0.8333, 0.3545], ["H", 0.0, 0.3333, 0.3545], ["Si", 0.0002, 0.5035, 0.0073], ["Si", 0.1664, 0.8411, 0.9977], ["Si", 0.9993, 0.0018, 0.9994], ["Si", 0.166, 0.3326, 0.0002], ["Si", 0.3343, 0.6683, 0.9997], ["Si", 0.3321, 0.1688, 0.9992], ["Si", 0.4977, 0.5039, 0.999], ["Si", 0.6653, 0.8383, 0.0001], ["Si", 0.4996, 0.0028, 0.9998], ["Si", 0.6637, 0.3331, 0.9995], ["Si", 0.8307, 0.6719, 0.9988], ["Si", 0.8323, 0.1701, 0.9978], ["C", 0.1672, 0.6723, 0.013], ["C", 0.333, 0.0025, 0.0138], ["C", 0.1654, 0.1667, 0.0144], ["C", 0.3315, 0.5005, 0.0141], ["C", 0.4989, 0.8356, 0.0144], ["C", 0.499, 0.3366, 0.0134], ["C", 0.6649, 0.6698, 0.0139], ["C", 0.834, 0.0049, 0.0134], ["C", 0.6679, 0.1698, 0.0138], ["C", 0.832, 0.5035, 0.0133], ["C", 0.9983, 0.8345, 0.0135], ["C", 0.9987, 0.335, 0.0139], ["Si", 0.1674, 0.6685, 0.0573], ["Si", 0.333, 0.0005, 0.0565], ["Si", 0.1667, 0.1662, 0.0569], ["Si", 0.3338, 0.4998, 0.0568], ["Si", 0.5002, 0.8336, 0.0569], ["Si", 0.4991, 0.3333, 0.0565], ["Si", 0.6663, 0.6675, 0.0567], ["Si", 0.8332, 0.0009, 0.0565], ["Si", 0.6667, 0.1666, 0.0566], ["Si", 0.8326, 0.5007, 0.0575], ["Si", 0.9997, 0.8339, 0.0565], ["Si", 0.9993, 0.3326, 0.0576], ["C", 0.1667, 0.5, 0.0713], ["C", 0.3333, 0.8333, 0.0713], ["C", 0.1667, 1.0, 0.0713], ["C", 0.3333, 0.3333, 0.0713], ["C", 0.5, 0.6667, 0.0713], ["C", 0.5, 0.1667, 0.0713], ["C", 0.6667, 0.5, 0.0713], ["C", 0.8333, 0.8333, 0.0713], ["C", 0.6667, 1.0, 0.0713], ["C", 0.8333, 0.3333, 0.0713], ["C", 0.0, 0.6667, 0.0713], ["C", 0.0, 0.1667, 0.0713], ["Si", 0.1667, 0.5, 0.1142], ["Si", 0.3333, 0.8333, 0.1142], ["Si", 0.1667, 1.0, 0.1142], ["Si", 0.3333, 0.3333, 0.1142], ["Si", 0.5, 0.6667, 0.1142], ["Si", 0.5, 0.1667, 0.1142], ["Si", 0.6667, 0.5, 0.1142], ["Si", 0.8333, 0.8333, 0.1142], ["Si", 0.6667, 1.0, 0.1142], ["Si", 0.8333, 0.3333, 0.1142], ["Si", 0.0, 0.6667, 0.1142], ["Si", 0.0, 0.1667, 0.1142], ["C", 0.1667, 0.6667, 0.1285], ["C", 0.3333, 0.0, 0.1285], ["C", 0.1667, 0.1667, 0.1285], ["C", 0.3333, 0.5, 0.1285], ["C", 0.5, 0.8333, 0.1285], ["C", 0.5, 0.3333, 0.1285], ["C", 0.6667, 0.6667, 0.1285], ["C", 0.8333, 0.0, 0.1285], ["C", 0.6667, 0.1667, 0.1285], ["C", 0.8333, 0.5, 0.1285], ["C", 0.0, 0.8333, 0.1285], ["C", 0.0, 0.3333, 0.1285], ["Si", 0.1667, 0.6667, 0.1713], ["Si", 0.3333, 0.0, 0.1713], ["Si", 0.1667, 0.1667, 0.1713], ["Si", 0.3333, 0.5, 0.1713], ["Si", 0.5, 0.8333, 0.1713], ["Si", 0.5, 0.3333, 0.1713], ["Si", 0.6667, 0.6667, 0.1713], ["Si", 0.8333, 0.0, 0.1713], ["Si", 0.6667, 0.1667, 0.1713], ["Si", 0.8333, 0.5, 0.1713], ["Si", 0.0, 0.8333, 0.1713], ["Si", 0.0, 0.3333, 0.1713], ["C", 1.0, 0.5, 0.1855], ["C", 0.1667, 0.8333, 0.1855], ["C", 0.0, 0.0, 0.1855], ["C", 0.1667, 0.3333, 0.1855], ["C", 0.3333, 0.6667, 0.1855], ["C", 0.3333, 0.1667, 0.1855], ["C", 0.5, 0.5, 0.1855], ["C", 0.6667, 0.8333, 0.1855], ["C", 0.5, 1.0, 0.1855], ["C", 0.6667, 0.3333, 0.1855], ["C", 0.8333, 0.6667, 0.1855], ["C", 0.8333, 0.1667, 0.1855], ["Si", 1.0, 0.5, 0.2284], ["Si", 0.1667, 0.8333, 0.2284], ["Si", 0.0, 0.0, 0.2284], ["Si", 0.1667, 0.3333, 0.2284], ["Si", 0.3333, 0.6667, 0.2284], ["Si", 0.3333, 0.1667, 0.2284], ["Si", 0.5, 0.5, 0.2284], ["Si", 0.6667, 0.8333, 0.2284], ["Si", 0.5, 1.0, 0.2284], ["Si", 0.6667, 0.3333, 0.2284], ["Si", 0.8333, 0.6667, 0.2284], ["Si", 0.8333, 0.1667, 0.2284], ["C", 0.1667, 0.6667, 0.2427], ["C", 0.3333, 0.0, 0.2427], ["C", 0.1667, 0.1667, 0.2427], ["C", 0.3333, 0.5, 0.2427], ["C", 0.5, 0.8333, 0.2427], ["C", 0.5, 0.3333, 0.2427], ["C", 0.6667, 0.6667, 0.2427], ["C", 0.8333, 0.0, 0.2427], ["C", 0.6667, 0.1667, 0.2427], ["C", 0.8333, 0.5, 0.2427], ["C", 0.0, 0.8333, 0.2427], ["C", 0.0, 0.3333, 0.2427], ["H", 0.1667, 0.6667, 0.267], ["H", 0.3333, 0.0, 0.267], ["H", 0.1667, 0.1667, 0.267], ["H", 0.3333, 0.5, 0.267], ["H", 0.5, 0.8333, 0.267], ["H", 0.5, 0.3333, 0.267], ["H", 0.6667, 0.6667, 0.267], ["H", 0.8333, 0.0, 0.267], ["H", 0.6667, 0.1667, 0.267], ["H", 0.8333, 0.5, 0.267], ["H", 0.0, 0.8333, 0.267], ["H", 0.0, 0.3333, 0.267], ["O", 0.1561, 0.6471, 0.7072], ["Zr", 0.3037, 0.9611, 0.8549], ["Zr", 0.9611, 0.6974, 0.8721], ["O", 0.6683, 0.3466, 0.963], ["Zr", 0.77, 0.3405, 0.8748], ["O", 0.6955, 0.8313, 0.6581], ["O", 0.8107, 0.5169, 0.7134], ["O", 0.4148, 0.8724, 0.8387], ["O", 0.2416, 0.3967, 0.7186], ["Zr", 0.6375, 0.0204, 0.9292], ["O", 0.2104, 0.5367, 0.8312], ["O", 0.0428, 0.1025, 0.7774], ["O", 0.5055, 0.4953, 0.6579], ["O", 0.3878, 0.6612, 0.7642], ["O", 0.3824, 0.5609, 0.8815], ["Zr", 0.1943, 0.0191, 0.9319], ["O", 0.1628, 0.7217, 0.8794], ["Zr", 0.0296, 0.2756, 0.7504], ["O", 0.9615, 0.334, 0.8873], ["O", 0.0252, 0.107, 0.7182], ["O", 0.9499, 0.5211, 0.8488], ["Zr", 0.0023, 0.0287, 0.8662], ["O", 0.3123, 0.0227, 0.8973], ["Zr", 0.7248, 0.7734, 0.8107], ["O", 0.9494, 0.3122, 0.7102], ["O", 0.9925, 0.5004, 0.6595], ["O", 0.6725, 0.8501, 0.9627], ["O", 0.2232, 0.0369, 0.7162], ["O", 0.3866, 0.9157, 0.7455], ["Zr", 0.0451, 0.9544, 0.7478], ["O", 0.8294, 0.0177, 0.9106], ["Zr", 0.5949, 0.2915, 0.8086], ["O", 0.0172, 0.0172, 0.6584], ["O", 0.0365, 0.7411, 0.7438], ["O", 0.616, 0.5853, 0.7822], ["O", 0.1869, 0.4773, 0.9188], ["Hf", 0.3829, 0.7119, 0.8123], ["O", 0.3, 0.6225, 0.659], ["O", 0.6979, 0.9898, 0.7098], ["O", 0.8991, 0.8196, 0.711], ["O", 0.5121, 0.0113, 0.9634], ["Zr", 0.4199, 0.6248, 0.9272], ["Zr", 0.847, 0.9526, 0.6872], ["O", 0.5079, 0.3947, 0.9019], ["Zr", 0.0279, 0.2581, 0.9267], ["O", 0.9951, 0.9916, 0.9617], ["Zr", 0.5667, 0.5517, 0.8688], ["Zr", 0.1585, 0.529, 0.8755], ["O", 0.143, 0.1811, 0.842], ["O", 0.3295, 0.1746, 0.6578], ["O", 0.5005, 0.8269, 0.9135], ["O", 0.5001, 0.5142, 0.9614], ["Zr", 0.9947, 0.6904, 0.6913], ["O", 0.3866, 0.1433, 0.8286], ["Zr", 0.2335, 0.1863, 0.8008], ["Hf", 0.2122, 0.7109, 0.7502], ["O", 0.1464, 0.3141, 0.9642], ["Zr", 0.4285, 0.4939, 0.7538], ["O", 0.6298, 0.4096, 0.8477], ["Zr", 0.7798, 0.1124, 0.8081], ["Zr", 0.6058, 0.9879, 0.7499], ["O", 0.5975, 0.1604, 0.7252], ["Zr", 0.1386, 0.4692, 0.6864], ["O", 0.8402, 0.1448, 0.6581], ["O", 0.8369, 0.9855, 0.835], ["O", 0.6689, 0.3272, 0.6604], ["O", 0.8192, 0.6409, 0.6599], ["O", 0.6262, 0.885, 0.7917], ["O", 0.2328, 0.0264, 0.7741], ["O", 0.9678, 0.2972, 0.8034], ["O", 0.8151, 0.6715, 0.9615], ["O", 0.1346, 0.8144, 0.6596], ["Zr", 0.6223, 0.4687, 0.6886], ["O", 0.8166, 0.1251, 0.7615], ["O", 0.6494, 0.6692, 0.9109], ["O", 0.5976, 0.1247, 0.7855], ["O", 0.8162, 0.5298, 0.9008], ["O", 0.8073, 0.4737, 0.7869], ["O", 0.6116, 0.5807, 0.7252], ["O", 0.7843, 0.7084, 0.8513], ["O", 0.7176, 0.2227, 0.8364], ["Zr", 0.7906, 0.6086, 0.754], ["O", 0.5229, 0.6507, 0.8305], ["O", 0.1658, 0.8568, 0.961], ["O", 0.079, 0.4891, 0.7602], ["O", 0.1891, 0.7132, 0.7963], ["O", 0.8401, 0.1775, 0.9601], ["O", 0.3342, 0.6654, 0.9637], ["O", 0.8707, 0.8051, 0.7767], ["O", 0.1658, 0.3203, 0.6587], ["O", 0.4354, 0.3023, 0.7133], ["O", 0.9839, 0.8606, 0.9046], ["Hf", 0.4031, 0.1253, 0.7422], ["O", 0.4573, 0.2924, 0.7747], ["Zr", 0.8222, 0.8461, 0.9327], ["Zr", 0.0135, 0.5018, 0.8034], ["Zr", 0.2275, 0.2061, 0.6911], ["O", 0.255, 0.3624, 0.7791], ["O", 0.115, 0.1505, 0.9066], ["O", 0.0855, 0.9004, 0.8488], ["Zr", 0.705, 0.1742, 0.6861], ["Zr", 0.6486, 0.4779, 0.9337], ["O", 0.3228, 0.1645, 0.9623], ["O", 0.6586, 0.1813, 0.9032], ["O", 0.5369, 0.0297, 0.6607]]}, "definitions": "The barrier for holes is the channel's valence edge less the insulator's, and that for electrons is the insulator's conduction edge less the channel's. By our own rule, the glass's valence edge passes over one filled level for every 20 anions, which in oxides usually puts it 0.2 to 0.7 eV under the highest, and with nitrogen can put it further. Its conduction edge passes over up to as many empty levels that are spread over fewer than ten atoms.", "run_times": ["r²SCAN and HSE06 on the channel's crystal (8 atoms): 8 s on 16 vCPUs (Intel Xeon).", "melt, quench and vibrations of the glass with PET-MAD, 6 runs (99 atoms): 2,124 to 2,845 s each on 4 vCPUs (AMD EPYC).", "r²SCAN relaxation of the glass in the DFT code, 6 runs (99 atoms): 138 to 307 s each on 16 vCPUs (AMD EPYC).", "levels of the glass in the DFT code, once with HSE06 and twice with dielectric-dependent PBE0, 6 runs (99 atoms): 221 to 571 s each on 16 vCPUs (AMD EPYC, Intel Xeon).", "melt and quench of the insulator on the channel with PET-MAD, 10 runs (273 atoms): 1,238 to 2,720 s each on 16 vCPUs (AMD EPYC).", "r²SCAN relaxation of the stack in the DFT code, 10 runs (369 atoms): 180 to 491 s each on 16 vCPUs (AMD EPYC)."]}